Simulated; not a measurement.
{"formula": "Na4Ga3Ge3O12Br", "space_group": "P-43n", "property": "surface energy and band edges", "of": {"face": "(2 1 0)", "terminations": ["half a plane of O, with Na at 0.09 Å, 2 O at 0.23 Å, GaGe at 0.39 Å, NaO2 at 0.64 Å, 2 O at 0.89 Å, O at 1.15 Å, Na2Ge4O2Br at 1.42 Å, O at 1.70 Å, 2 O at 1.96 Å, NaO2 at 2.21 Å, GaGe at 2.45 Å, 2 O at 2.62 Å, Na at 2.75 Å, 2 O at 2.87 Å and O at 3.17 Å beneath it as cut", "half a plane of O, with O at 0.28 Å, Na at 0.46 Å, Ga4O2Br at 0.58 Å, Na at 0.71 Å, O at 0.89 Å, 2 O at 1.19 Å and Na at 1.31 Å beneath it as cut"]}, "method": {"name": "r²SCAN on a slab", "program": "dft"}, "notes": ["The cut leaves half of one plane on each side, and a face that ends in a whole plane can have very different values.", "The cut breaks 3.7 Ga–O (1.83 Å), 3.2 Na–O (2.29 Å), 1.6 Ge–O (1.75 Å) and 1.6 Na–Br (2.81 Å) bonds per nm², for the two new faces together.", "The slab's two sides differ, so its energy and stress are their means, and any pair of numbers is in the order of the terminations.", "The slab is bare and stoichiometric. A learned potential (PET-OMat) chose its cut.", "The remaining notes are on the crystal's structure and ground state.", "The gap in r²SCAN is typically 20 to 30% too narrow, by our tests."], "caution": "Some of these results are doubtful; see the notes after them.", "values": {"mean_surface_energy_J_per_m2": null, "ionisation_energy_eV": null, "electron_affinity_eV": null}, "structure": {"cell": {"a": 9.176}, "sites": [["Na", "8e", 0.1768, 0.1768, 0.1768], ["Ga", "6c", 0.25, 0.5, 0], ["Ge", "6d", 0.25, 0, 0.5], ["O", "24i", 0.0787, 0.3604, 0.6467], ["Br", "2a", 0, 0, 0]], "relaxed_in": "r²SCAN", "starting_structure": "a calculated one from the Materials Cloud three-dimensional crystals database, as copied in the data set Massive Atomic Diversity", "slab": {"atoms": 230, "thickness_A": 20.5, "surface_cell": {"a": 9.18, "b": 20.52, "gamma": 90.0}}}, "ground_state": {"method": "r²SCAN", "program": "dft", "energy_above_hull_meV_per_atom": 0, "magnetic_order": "none"}, "notes_on_the_results": {"notes": ["As cut, the slab has an electric field inside, from a polar cut or from charge that passes between its sides, and it wasn't relaxed. Another termination of this face needn't have one. Such a field tilts a slab's levels, and makes its energy depend on its thickness. So its figures are unreliable, and none is given as a value."], "on_the_method": {"known_error": "None applies, since it gives no value."}}, "run_times": {"this_property": ["The learned potential PET-OMat, first guess at the structure, which DFT may not use (46 atoms): 10 s on 4 vCPUs (AMD EPYC).", "The learned potential PET-OMat, screening and relaxations of candidate slabs, 7 runs: from 8 s (at most 128 atoms) to 8.2 min (at most 200 atoms, 4 faces) on 16 vCPUs, summing to 29 min.", "r²SCAN relaxation in a fixed cell, 4 runs (4 k-points, cell with vacuum): from 1.9 min (92 atoms, 6 steps) to 6.1 min (138 atoms, 6 steps) on 16 vCPUs, summing to 17 min.", "r²SCAN single point, 17 runs: from 26 s (92 atoms, 2 k-points, cell with vacuum) to 27 min (230 atoms, 18 k-points, cell with vacuum) on 16 vCPUs, summing to 94 min.", "r²SCAN single point, 4 runs (46 atoms): from 35 s (24 k-points) to 96 s (20 k-points) on 4 vCPUs (Intel Xeon), summing to 4.5 min.", "r²SCAN single point with band energies, 2 runs (cell with vacuum): 6.3 min (138 atoms, 6 k-points, bands at 14 k-points) and 50 min (230 atoms, 4 k-points, bands at 12 k-points) on 16 vCPUs (Intel Xeon).", "r²SCAN single point with band energies, 2 runs (46 atoms, bands at 1 k-point): 21 s (2×2×2 k-mesh) and 30 s (3×3×3 k-mesh) on 4 vCPUs (Intel Xeon).", "HSE06 single point, 3 runs: from 24 s (46 atoms, 2×2×2 k-mesh) to 3.2 min (138 atoms, 1 k-point, cell with vacuum) on 16 vCPUs, summing to 6.8 min.", "Together these used 55 vCPU-hours.", "These runs were for 6 cuts of its faces together."]}}